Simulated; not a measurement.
{"molecule": "TaF4Cl", "what": "How chlorotetrafluorotantalum ionises, takes up an electron and breaks into ions, in the gas", "formula": "ClF4Ta", "about": "Each species is calculated as one molecule in vacuum, in its lowest form found. Molecules are chosen to fill series, and some have never been made.", "series": ["The ions of MF4Cl, in the gas", "The ions of TaF4X, in the gas", "The ions of TaFₙCl, in the gas", "The ions of TaF₅₋ₙClₙ, in the gas", "Ions by the loss of F from MF4Cl, in the gas", "Ions by the loss of F from TaF4X, in the gas", "Ions by the loss of F from TaFₙCl, in the gas", "Ions by the loss of F from TaF₅₋ₙClₙ, in the gas", "Ions by the loss of Cl from MF4Cl, in the gas", "Ions by the loss of X from TaF4X, in the gas", "Ions by the loss of Cl from TaFₙCl, in the gas", "Ions by the loss of Cl from TaF₅₋ₙClₙ, in the gas"], "method": {"program": "PySCF 2.15.1, with density fitting. Our own code converges most of its orbitals, by direct minimisation, moves the atoms, and does some of its sums in a faster order.", "structures": "Relaxed in ωB97X-D3(BJ) and def2-TZVP (def2-SVP on C and H past 12 atoms), with core potentials beyond Kr, and with diffuse s and p functions for an anion. Differences of its forces gave the harmonic vibrations. Hirshfeld's charges and spins rest on spherical, spin-restricted Hartree–Fock atoms in their ground configurations, with fractional fillings.", "search": "A neutral's shapes, conformers and spins were searched with the learned potential OrbMol-v2, and then with DFT. Each ion was relaxed in its likely spins, first in def2-SVP, from the neutral's structure, from forms that the potential proposed and, with up to 8 atoms, from stretched and bent ones. It's the lowest form that any start reached, even if its bonds changed. Other isomers weren't searched for, and may lie lower.", "energies": "Differences of single points on those structures, with all electrons and scalar relativity (X2C), in x2c-TZVPPall with diffuse s, p and d functions (on H, x2c-TZVPall with a diffuse s). Each electronic state is the lowest found in ωB97X-D3(BJ), and the other methods start from it. Open shells are unrestricted, and so is a singlet where that was found to lower it. The main method is ωB97M-V, whose VV10 term is added after convergence, and B2GP-PLYP is a double hybrid. Each species has the spin that is lowest in ωB97M-V, unless all three other functionals put another lower. PBE0, and r²SCAN more so, tend to spread a hole or an extra electron too widely, which makes such ions too stable. An anion counts only if it holds its electron, in ωB97M-V and at its own structure, since the energy of one that doesn't depends on the basis.", "CCSD(T)": "On BHandHLYP's determinant of the same state, in x2c-QZVPPall with diffuse s to f functions (on H, x2c-TZVPPall with diffuse s and p). The empty orbitals are cut to the natural ones with fillings over about 10⁻⁴, and MP2 adds the rest. The valence is correlated, with the outer core of groups 1 to 12 and the filled d shell of groups 13 and 14. It isn't extrapolated to a complete basis.", "shared_terms": "Every method's value includes the same spin–orbit shift, from two-component X2C with Boettger's screening, in a split-valence basis, with 30% exact and 70% non-collinear Slater exchange, whose spin part is scaled where a transition metal's spin would otherwise change. In tests that scaling itself lowered a state by up to 0.14 eV (2% of an ionisation energy), and which states had it isn't recorded. The shift can also miss much of a degenerate level's lowering, which matters most in small radicals of heavy metals. Adiabatic values and thresholds are for 0 K, with the same unscaled zero-point energies. Vertical ones have none. An affinity is positive where the anion lies below the neutral.", "neutrals_whose_search_was_refined_in_PBE0-D3(BJ)_in_dft": ["TaF4Cl", "TaF3Cl", "TaF4"]}, "checks_against_measurements": ["On 24 measured vertical ionisation energies of transition metals' compounds (d⁰ and d¹⁰ halides and oxides, metallocenes and two carbonyls), ωB97M-V is off by a mean of 0.22 eV (2.3%), which passes the limit of 5% that was set beforehand, as do its trends. It had no case like this one, so this counts as unchecked.", "On 23 measured adiabatic ionisation energies of transition metals' compounds (small oxides, carbonyls, Cp compounds and three monofluorides), ωB97M-V is off by a mean of 0.22 eV (2.9%), which passes the limit of 5% that was set beforehand, as do its trends. It had no case like this one, so this counts as unchecked.", "On 36 measured adiabatic electron affinities of transition metals' compounds (mostly oxides and carbonyls, with only two halides), ωB97M-V is off by a mean of 0.20 eV (9.8%), which passes the limit of 12% that was set beforehand, as do its trends. It had no case like this one, so this counts as unchecked.", "On 14 measured vertical detachment energies (two thirds of them of metal halides' closed-shell anions), ωB97M-V is off by a mean of 0.13 eV (2.7%), but that is too few to judge. It gave no value for 1 more. Its mean signed error is -2.0%, and its largest is 0.22 eV. Its differences between related molecules are 17% off, and 5 of the 5 that are clearly not zero have the right sign. The other methods' mean errors are PBE0-D3(BJ) 11.1% on 14, r²SCAN-D4 15.0% on 14, B2GP-PLYP-D3(BJ) 5.4% on 14, CCSD(T) 1.2% on 14.", "On 16 measured thresholds of dissociative ionisation (of halomethanes, three hydrides and three carbonyls), ωB97M-V is off by a mean of 0.25 eV (2.1%), which passes the limit of 3% that was set beforehand, as do its trends. It had no case like this one, so this counts as unchecked.", "Vertical affinities and the other thresholds have no check of their own."], "check_of_the_search": "120 of these molecules, of up to 25 atoms, were drawn at random and calculated again from other starts, with twice the search. Of 63 main-group ones, 59 kept their ionisation energies and adiabatic affinity within 0.05 eV (about 0.5% of an ionisation energy), and in 1 a value changed by over 0.2 eV or only one search found the ion. Of 57 with a transition metal, 54 kept their ionisation energies and adiabatic affinity within 0.05 eV (about 0.5% of an ionisation energy), and in none a value changed by over 0.2 eV or only one search found the ion.", "check_in_a_second_code": "Psi4 1.11 repeated ωB97M-V's single points for 56 small molecules drawn at random, from its own first guess and with no search for the electronic state. Of 99 adiabatic ionisation energies and affinities, 88 agree within 0.02 eV (about 0.2% of an ionisation energy, or 1% of an affinity), and 9 differ by over 0.1 eV. In 8 of those Psi4's total energies are the higher, as they would be if it stopped in a higher state. The median difference is 0.3 meV. ", "ionisation": {"vertical_ionisation_energy": {"eV": {"ωB97M-V": 13.01, "PBE0-D3(BJ)": 12.87, "r²SCAN-D4": 12.66, "B2GP-PLYP-D3(BJ)": 12.98, "CCSD(T)": 13.05}, "agreement": "They agree on its sign, and span 0.39 eV (3% of ωB97M-V's).", "of_which_eV": {"spin–orbit": 0.0}}, "adiabatic_ionisation_energy": {"eV": {"ωB97M-V": 11.31, "PBE0-D3(BJ)": 11.29, "r²SCAN-D4": 11.31, "B2GP-PLYP-D3(BJ)": 11.29, "CCSD(T)": 11.33}, "agreement": "They agree on its sign, and span 0.04 eV (0% of ωB97M-V's).", "of_which_eV": {"zero-point": -0.01, "spin–orbit": -0.07}}, "the_ion's_relaxation_from_the_neutral's_structure_in_ωB97M-V_eV": -1.62, "the_orbital_that_is_emptied_in_ωB97M-V": {"percent_on": {"Cl 3p": 86, "F 2p": 12}, "rms_radius_Å": 1.4, "without_that_electron_it_is_a": "doublet"}}, "attachment": {"vertical_electron_affinity": {"eV": {"ωB97M-V": 0.98, "PBE0-D3(BJ)": 0.88, "r²SCAN-D4": 0.68, "B2GP-PLYP-D3(BJ)": 0.82, "CCSD(T)": 0.87}, "agreement": "They agree on its sign, and span 0.30 eV (31% of ωB97M-V's).", "of_which_eV": {"spin–orbit": 0.07}}, "adiabatic_electron_affinity": {"eV": {"ωB97M-V": 1.57, "PBE0-D3(BJ)": 1.4, "r²SCAN-D4": 1.21, "B2GP-PLYP-D3(BJ)": 1.42, "CCSD(T)": 1.5}, "agreement": "They agree on its sign, and span 0.36 eV (23% of ωB97M-V's).", "of_which_eV": {"zero-point": 0.06, "spin–orbit": 0.04}}, "anion's_vertical_detachment_energy": {"eV": {"ωB97M-V": 2.3, "PBE0-D3(BJ)": 2.15, "r²SCAN-D4": 1.89, "B2GP-PLYP-D3(BJ)": 2.1, "CCSD(T)": 2.16}, "agreement": "They agree on its sign, and span 0.41 eV (18% of ωB97M-V's).", "of_which_eV": {"spin–orbit": 0.07}}, "the_ion's_relaxation_from_the_neutral's_structure_in_ωB97M-V_eV": -0.57, "the_extra_electron's_orbital_in_the_relaxed_anion_in_ωB97M-V": {"percent_on": {"Ta 5d": 69, "F 2p": 14, "Cl 3p": 8, "beyond the free atoms' filled and partly filled shells": 10}, "rms_radius_Å": 1.5, "without_that_electron_it_is_a": "singlet"}}, "breaking": {"a_threshold_is": "The least energy that an electron has to bring, for two parts at rest in their lowest forms. An ion can appear later than that, since no barrier or rate of breaking is calculated, and attachment happens only at the molecule's resonances, which aren't calculated either. A negative threshold means that the step gives out energy. To break a bond into neutrals or an ion pair, an electron usually has to excite the molecule first, which can take several eV more than the energy given. Only the breaks that are listed were calculated, and another, such as one within a ligand or the loss of H2 or HX, may need less.", "breaks": [{"parts": [{"species": "TaF3Cl", "name": "chlorotrifluorotantalum", "spins": {"TaF3Cl": "doublet", "TaF3Cl⁺": "singlet", "TaF3Cl⁻": "singlet"}, "in_ωB97M-V_eV": {"adiabatic ionisation energy": 7.54, "adiabatic electron affinity": 2.0}}, {"species": "F", "name": "fluorine atom", "spins": {"F": "doublet", "F⁺": "triplet", "F⁻": "singlet"}, "in_ωB97M-V_eV": {"adiabatic ionisation energy": 17.43, "adiabatic electron affinity": 3.34}}], "thresholds": [{"bond dissociation energy at 0 K": "TaF4Cl → TaF3Cl + F", "eV": {"ωB97M-V": 5.84, "PBE0-D3(BJ)": 5.77, "r²SCAN-D4": 6.0, "B2GP-PLYP-D3(BJ)": 5.92, "CCSD(T)": 5.9}, "agreement": "They agree on its sign, and span 0.23 eV (4% of ωB97M-V's).", "of_which_eV": {"zero-point": -0.08, "spin–orbit": -0.01}}, {"dissociative ionisation": "e⁻ + TaF4Cl → TaF3Cl⁺ + F + 2 e⁻", "eV": {"ωB97M-V": 13.38, "PBE0-D3(BJ)": 13.24, "r²SCAN-D4": 13.39, "B2GP-PLYP-D3(BJ)": 13.35, "CCSD(T)": 13.39}, "agreement": "They agree on its sign, and span 0.15 eV (1% of ωB97M-V's).", "of_which_eV": {"zero-point": -0.05, "spin–orbit": -0.03}, "dissociation_energy_of_TaF4Cl⁺_into_these_in_ωB97M-V_eV": 2.07}, {"dissociative ionisation": "e⁻ + TaF4Cl → TaF3Cl + F⁺ + 2 e⁻", "eV": {"ωB97M-V": 23.27, "PBE0-D3(BJ)": 23.2, "r²SCAN-D4": 23.52, "B2GP-PLYP-D3(BJ)": 23.29, "CCSD(T)": 23.23}, "agreement": "They agree on its sign, and span 0.32 eV (1% of ωB97M-V's).", "of_which_eV": {"zero-point": -0.08, "spin–orbit": -0.01}, "dissociation_energy_of_TaF4Cl⁺_into_these_in_ωB97M-V_eV": 11.96}, {"dissociative attachment": "e⁻ + TaF4Cl → TaF3Cl⁻ + F", "eV": {"ωB97M-V": 3.84, "PBE0-D3(BJ)": 4.0, "r²SCAN-D4": 4.31, "B2GP-PLYP-D3(BJ)": 3.96, "CCSD(T)": 3.82}, "agreement": "They agree on its sign, and span 0.49 eV (13% of ωB97M-V's).", "of_which_eV": {"zero-point": -0.1, "spin–orbit": -0.01}, "dissociation_energy_of_TaF4Cl⁻_into_these_in_ωB97M-V_eV": 5.41}, {"dissociative attachment": "e⁻ + TaF4Cl → TaF3Cl + F⁻", "eV": {"ωB97M-V": 2.51, "PBE0-D3(BJ)": 2.55, "r²SCAN-D4": 2.71, "B2GP-PLYP-D3(BJ)": 2.56, "CCSD(T)": 2.56}, "agreement": "They agree on its sign, and span 0.20 eV (8% of ωB97M-V's).", "of_which_eV": {"zero-point": -0.08, "spin–orbit": -0.01}, "dissociation_energy_of_TaF4Cl⁻_into_these_in_ωB97M-V_eV": 4.08}, {"ion pair": "e⁻ + TaF4Cl → TaF3Cl⁺ + F⁻ + e⁻", "eV": {"ωB97M-V": 10.05, "PBE0-D3(BJ)": 10.02, "r²SCAN-D4": 10.11, "B2GP-PLYP-D3(BJ)": 10.0, "CCSD(T)": 10.05}, "agreement": "They agree on its sign, and span 0.11 eV (1% of ωB97M-V's).", "of_which_eV": {"zero-point": -0.05, "spin–orbit": -0.02}}]}, {"parts": [{"species": "TaF4", "name": "tantalum tetrafluoride", "spins": {"TaF4": "doublet"}, "notes": ["Its ions weren't calculated here."]}, {"species": "Cl", "name": "chlorine atom", "spins": {"Cl": "doublet", "Cl⁺": "triplet", "Cl⁻": "singlet"}, "in_ωB97M-V_eV": {"adiabatic ionisation energy": 12.99, "adiabatic electron affinity": 3.59}}], "thresholds": [{"bond dissociation energy at 0 K": "TaF4Cl → TaF4 + Cl", "eV": {"ωB97M-V": 4.24, "PBE0-D3(BJ)": 4.25, "r²SCAN-D4": 4.39, "B2GP-PLYP-D3(BJ)": 4.31, "CCSD(T)": 4.25}, "agreement": "They agree on its sign, and span 0.15 eV (4% of ωB97M-V's).", "of_which_eV": {"zero-point": -0.06, "spin–orbit": -0.05}}, {"dissociative ionisation": "e⁻ + TaF4Cl → TaF4 + Cl⁺ + 2 e⁻", "eV": {"ωB97M-V": 17.23, "PBE0-D3(BJ)": 17.22, "r²SCAN-D4": 17.42, "B2GP-PLYP-D3(BJ)": 17.2, "CCSD(T)": 17.15}, "agreement": "They agree on its sign, and span 0.27 eV (2% of ωB97M-V's).", "of_which_eV": {"zero-point": -0.06, "spin–orbit": -0.03}, "dissociation_energy_of_TaF4Cl⁺_into_these_in_ωB97M-V_eV": 5.91}, {"dissociative attachment": "e⁻ + TaF4Cl → TaF4 + Cl⁻", "eV": {"ωB97M-V": 0.66, "PBE0-D3(BJ)": 0.73, "r²SCAN-D4": 0.82, "B2GP-PLYP-D3(BJ)": 0.8, "CCSD(T)": 0.73}, "agreement": "They agree on its sign, and span 0.16 eV (24% of ωB97M-V's).", "of_which_eV": {"zero-point": -0.06, "spin–orbit": -0.01}, "dissociation_energy_of_TaF4Cl⁻_into_these_in_ωB97M-V_eV": 2.23}]}], "notes": ["Some or all of the channels that give an ion of TaF4 are missing here, and they may need much less than those given."]}, "structures": [{"species": "TaF4Cl", "spin": "singlet", "in_ωB97X-D3(BJ)": {"parts": [{"part": "Ta", "count": 1, "Hirshfeld_charge_e": 0.93}, {"part": "F", "count": 2, "distances_Å": {"Ta–F": 1.85}, "Hirshfeld_charge_e": -0.19}, {"part": "F", "count": 2, "distances_Å": {"Ta–F": 1.878}, "Hirshfeld_charge_e": -0.23}, {"part": "Cl", "count": 1, "distances_Å": {"Ta–Cl": 2.268}, "Hirshfeld_charge_e": -0.09}], "angles_degrees": {"Cl–Ta–F": [93, 118], "F–Ta–F": [88, 89, 125, 173]}, "zero_point_energy_eV": 0.28, "harmonic_wavenumbers_cm⁻¹": "81 112 185 193 208 266 297 430 651 666 703 731", "atoms_Å": "Ta 0.000 0.000 0.000; F 0.259 1.278 -1.313; F 1.823 -0.432 -0.132; F -1.840 0.367 -0.074; F -0.392 -1.778 -0.330; Cl 0.173 0.660 2.163"}}, {"species": "TaF4Cl⁺", "spin": "doublet", "⟨S²⟩_in_ωB97M-V": 0.75, "starts_relaxed": {"by the learned potential": 19, "by DFT": 8}, "in_ωB97X-D3(BJ)": {"parts": [{"part": "Ta", "count": 1, "Hirshfeld_charge_e": 1.17, "Hirshfeld_spin": 0.01}, {"part": "F", "count": 3, "distances_Å": {"Ta–F": 1.808}, "Hirshfeld_charge_e": -0.11, "Hirshfeld_spin": 0.0}, {"part": "F", "count": 1, "distances_Å": {"Ta–F": 1.824}, "Hirshfeld_charge_e": -0.13, "Hirshfeld_spin": 0.01}, {"part": "Cl", "count": 1, "distances_Å": {"Ta–Cl": 2.733}, "Hirshfeld_charge_e": 0.32, "Hirshfeld_spin": 0.97}], "angles_degrees": {"Cl–Ta–F": [75, 80, 82, 176], "F–Ta–F": [100, 101, 114, 117, 118]}, "zero_point_energy_eV": 0.275, "harmonic_wavenumbers_cm⁻¹": "37 99 180 182 186 217 223 223 756 767 770 792", "atoms_Å": "Ta 0.000 0.000 0.000; F -0.185 -0.032 -1.798; F 1.688 0.649 0.161; F -1.390 1.089 0.454; F -0.166 -1.762 0.403; Cl 0.154 0.212 2.721"}}, {"species": "TaF4Cl⁻", "spin": "doublet", "⟨S²⟩_in_ωB97M-V": 0.75, "starts_relaxed": {"by the learned potential": 19, "by DFT": 9}, "in_ωB97X-D3(BJ)": {"parts": [{"part": "Ta", "count": 1, "Hirshfeld_charge_e": 0.61, "Hirshfeld_spin": 0.8}, {"part": "F", "count": 1, "distances_Å": {"Ta–F": 1.899}, "Hirshfeld_charge_e": -0.27, "Hirshfeld_spin": 0.0}, {"part": "F", "count": 2, "distances_Å": {"Ta–F": 1.921}, "Hirshfeld_charge_e": -0.29, "Hirshfeld_spin": 0.04}, {"part": "F", "count": 1, "distances_Å": {"Ta–F": 1.977}, "Hirshfeld_charge_e": -0.35, "Hirshfeld_spin": 0.06}, {"part": "Cl", "count": 1, "distances_Å": {"Ta–Cl": 2.45}, "Hirshfeld_charge_e": -0.4, "Hirshfeld_spin": 0.07}], "angles_degrees": {"Cl–Ta–F": [89, 92, 177], "F–Ta–F": [88, 90, 105, 127, 128]}, "zero_point_energy_eV": 0.223, "harmonic_wavenumbers_cm⁻¹": "46 74 105 137 175 204 238 301 526 534 618 635", "atoms_Å": "Ta 0.000 0.000 0.000; F -1.314 0.776 1.129; F 1.051 0.866 -1.354; F -1.434 -0.334 -1.319; F 0.507 -1.852 -0.075; Cl 1.687 0.482 1.710"}}], "run_times": ["ωB97X-D3(BJ) relaxations of a neutral species, with its vibrations, and its single points in four functionals and with spin–orbit coupling, and its ions at that structure, its Hartree–Fock orbitals and its dipole in small fields, in PySCF, 2 runs (5 to 6 atoms): 573 to 602 s each on 8 vCPUs (AMD EPYC).", "CCSD(T) in a quadruple-zeta basis, in PySCF, 6 runs (6 atoms): 411 to 2,711 s each on 32 vCPUs (AMD EPYC).", "search over the ions' shapes, conformers and spins, with the learned potential OrbMol-v2, 2 runs (5 to 6 atoms): 18 to 28 s each on 4 vCPUs (AMD EPYC).", "ωB97X-D3(BJ) relaxations of a cation, with its vibrations, and its single points in four functionals and with spin–orbit coupling, in PySCF, 2 runs (5 to 6 atoms): 337 to 960 s each on 8 vCPUs (AMD EPYC).", "ωB97X-D3(BJ) relaxations of an anion, with its vibrations, and its single points in four functionals and with spin–orbit coupling, in PySCF, 2 runs (5 to 6 atoms): 896 to 1,082 s each on 8 vCPUs (Intel Xeon).", "CCSD(T) in a quadruple-zeta basis, in PySCF, 7 runs (5 atoms): 174 to 1,338 s each on 16 vCPUs (AMD EPYC, Intel Xeon).", "ωB97X-D3(BJ) relaxations of a neutral species, with its vibrations, and its single points in four functionals and with spin–orbit coupling, and its ions at that structure, its Hartree–Fock orbitals and its dipole in small fields, in PySCF, 2 runs (1 atoms): 14 to 20 s each on 4 vCPUs (AMD EPYC).", "CCSD(T) in a quadruple-zeta basis, in PySCF, 6 runs (1 atoms): 6 to 10 s each on 4 vCPUs (AMD EPYC).", "ωB97X-D3(BJ) relaxations of a cation, with its vibrations, and its single points in four functionals and with spin–orbit coupling, in PySCF, 2 runs (1 atoms): 10 to 14 s each on 4 vCPUs (AMD EPYC).", "ωB97X-D3(BJ) relaxations of an anion, with its vibrations, and its single points in four functionals and with spin–orbit coupling, in PySCF, 2 runs (1 atoms): 13 s each on 4 vCPUs (AMD EPYC).", "ωB97X-D3(BJ) relaxations of a neutral species, with its vibrations, and its single points in four functionals and with spin–orbit coupling, in PySCF (5 atoms): 269 s on 4 vCPUs (AMD EPYC)."]}